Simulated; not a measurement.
{"formula": "HfPdAg", "space_group": "I4mm", "property": "Bader charges", "method": {"name": "r²SCAN, with Bader's analysis of the density", "program": "our DFT code", "known_error": "In our tests on over 100 crystals, our DFT code's and VASP's mean charges of an element differed by 0.01 e in the median, and by about 0.3 e at most, in perchlorates, where our DFT code's match a calculation with all the electrons."}, "notes": ["A Bader charge is not an oxidation state: in a salt it's usually smaller, and in an alloy it also counts how the atoms share the space.", "Our own script averages the atoms' charges, and gives any maximum of the density on a bond between two like atoms of a non-metal or metalloid to those atoms.", "Electrons between the atoms, as in an electride, count as an atom's unless the density has a maximum there.", "The values leave out spin–orbit coupling."], "caution": "The crystal's structure or ground state is in some doubt; see the notes after the results.", "structure": {"cell": {"a": 3.47, "c": 8.749}, "sites": [["Hf", "2a", 0, 0, 0], ["Pd", "2a", 0, 0, 0.3471], ["Ag", "2a", 0, 0, 0.6752]], "relaxed_in": "r²SCAN", "starting_structure": "a calculated one, made by putting other elements into a structure from the Materials Project or the Crystallography Open Database and relaxing it with the learned potential PET-OMat"}, "values": {"mean_charges_e": {"Hf": 1.74, "Pd": -1.06, "Ag": -0.68}, "mean_basin_volumes_Å3": {"Hf": 13.6, "Pd": 20.0, "Ag": 19.1}}, "ground_state": {"method": "r²SCAN", "program": "our DFT code", "energy_above_hull_meV_per_atom": 15, "magnetic_order": "none"}, "notes_on_the_results": {"notes": ["The remaining notes are on the crystal's structure and ground state.", "The crystal lies 15 meV per atom above another structure of this formula, one from OQMD in space group Cmcm."]}, "run_times": {"this_property": ["Our DFT code, r²SCAN single point with Bader charges (3 atoms, 4,000 k-points): 28 s on 4 vCPUs (AMD EPYC)."]}}